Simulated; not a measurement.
{"formula": "Sc2Zr3Fe2", "space_group": "C2/m", "property": "orbital make-up of the electronic states", "method": {"name": "r²SCAN, with Löwdin's projections of the states", "program": "our DFT code", "known_error": "In our tests on 61 crystals, our DFT code and VASP agreed within 0.05 eV on a centre and 1 point on a share nine times in ten, but another choice of orbitals often changes a share by 10 to 60% of itself, and typically moves a centre by 0.1 eV, or by 0.3 for an early metal's d and 0.7 for a metal's p."}, "notes": ["Our DFT code projects the states on free atoms' orbitals, made orthogonal by Löwdin's method, and our own script averages over energy, so counts and shares are approximate.", "A shell's centre is the mean energy of the middle 80% of its filled states, over all its element's atoms, and its marks are the means around their 10% and 90% points. Its count includes its share of the bonds, so a formally empty shell has one too.", "Energies are from the Fermi level, and states are counted down to −12 eV, or −17 for Sc 3d and Zr 4d. A shell may have gaps between its marks, so its centre is a mean and needn't be a level. Weight in a distant band can pull a mark far out, and the centre too.", "Densities of states are of both spins, and are converged to about 5%, except beside narrow peaks and in dips. Those at the Fermi level are averaged over about 0.1 eV, so beside a steep edge they take in its tail.", "The rest of the states lies in shells that aren't named, such as most elements' outer s, or in no orbital, as between the atoms. Most metals' empty p shells aren't projected on, so their neighbours' counts and shares take in part of that weight.", "The d shell of Sc is wide enough to take in part of the neighbours' states, so its weight in the filled states and at the Fermi level can be too high.", "The remaining notes are on the crystal's structure and ground state.", "r²SCAN puts the magnetic metals Cr, Fe and Co too low in energy beside many of their compounds, so one that has been made can seem unstable, most of all where that element is among its competing phases.", "r²SCAN can give a metal moments that are too large, or that the real one lacks, and can choose the wrong order."], "values": {"filled_shells": {"Sc 3d": {"electrons_per_atom": 1.8, "centre_eV": -1.37, "lower_mark_eV": -2.9, "upper_mark_eV": -0.2}, "Zr 4d": {"electrons_per_atom": 3.2, "centre_eV": -1.73, "lower_mark_eV": -3.1, "upper_mark_eV": -0.4}, "Fe 3d": {"electrons_per_atom": 6.9, "centre_eV": -1.87, "lower_mark_eV": -2.9, "upper_mark_eV": -0.8}}, "states_at_the_fermi_level_per_eV_per_atom": 0.8, "mean_states_per_eV_per_atom_in_ranges_from_the_fermi_level": {"−1.5 to 0 eV": 1.24, "−0.3 to 0 eV": 0.76, "0 to 0.3 eV": 1.03, "0 to 1.5 eV": 1.13}, "shares_at_the_fermi_level_percent": {"Zr 4d": 40, "Sc 3d": 29, "Fe 3d": 14, "the rest": 17}, "states_at_the_fermi_level_per_eV_per_atom_of_its_element": {"Sc 3d": 0.8, "Zr 4d": 0.75, "Fe 3d": 0.38}}, "structure": {"cell": {"a": 11.11, "b": 3.379, "c": 8.288, "beta": 116.64}, "sites": [["Sc", "4i", 0.3423, 0, 0.1876], ["Zr", "2a", 0, 0, 0], ["Zr", "4i", 0.1162, 0, 0.4363], ["Fe", "4i", 0.3253, 0, 0.7609]], "relaxed_in": "r²SCAN", "starting_structure": "a calculated one from the Alexandria database"}, "ground_state": {"method": "r²SCAN", "program": "our DFT code", "energy_above_hull_meV_per_atom": 109, "magnetic_order": "antiferromagnetic"}, "notes_on_the_results": {"notes": ["Within 1.5 eV of the Fermi level the density of states, per eV and atom and averaged over about 0.1 eV, is highest (1.72) at −1.35 eV. Within 1.5 eV of the Fermi level it is lowest (0.73) at −0.45 eV."]}, "run_times": {"this_property": ["Our DFT code, r²SCAN single point with density of states (7 atoms, 11×11×11 k-mesh, 21×21×21 k-mesh for the density of states, spin-polarised): 7.2 min on 16 vCPUs (AMD EPYC)."]}}